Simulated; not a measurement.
{"material": "amorphous Al₀.₇Y₀.₃O₁.₅ on GaN", "family": "amorphous insulators on GaN and silicon carbide", "design": {"channel": "GaN", "host": "Al", "guest": "Y", "share": 0.3, "nitrogen": 0}, "what": "one periodic stack of amorphous Al₀.₇Y₀.₃O₁.₅ and GaN(0001), with two interfaces", "formula": "Al35Ga120Y15H18N120O84", "method": "Quenched from the melt with the learned potential PET-MAD, and partly relaxed in r²SCAN with the channel's inner planes held. The barriers use this stack's line-up, HSE06 edges for the channel, and dielectric-dependent PBE0 edges for the vibrating glass. The channel is two mirrored halves, whose backs are capped with hydrogen and face each other across a gap.", "check_against_measurements": {"summary": "Barriers for holes were compared with 18 photoemission values from three groups, mostly of simple oxides on GaN. A change of insulator within one group's values was 0.63 eV off, against 1.03 eV for predicting no change, but among the metal oxides alone it was hardly better than predicting no change. Barriers for electrons failed the same check (1.6 eV off, no better than no change), and oxynitrides, the interface's own dipole and the other properties are unchecked.", "properties": {"barrier for holes": {"bar": "missed, with an error in a change of 0.63 eV, where 0.5 was allowed and predicting no change gives 1.03", "least_change_taken_as_resolved": "0.65 eV"}}, "failed": {"barrier for electrons": "an error in a change of 1.63 eV, against a bar of 0.50 and 1.60 for predicting no change"}}, "known_limit": "Against 12 measured cases on GaN and SiC, ten of this method's conduction edges were within about 0.8 eV, as often high as low. MgO's was about 3 eV too low, and that of an oxide of Al and Ti 1.5 eV too high. So a change in the barrier for electrons between insulators was no better than predicting none.", "caveats": ["By our own rule, a cell is partly crystallised if its cations' strongest Bragg peak is over half a perfect crystal's. Glassy ones have 0.15 to 0.4 of it, and some lie between.", "The hybrid's gaps of these glasses can miss those of real films by about 2 eV either way. Silica's is 9.9 eV against a measured 8.9 (Afanas'ev and Stesmans, 2000), and MgO's barriers on GaN are 2.3 eV for holes and 0.1 for electrons, against a measured 1.2 and 2.8 (Supardan and colleagues, 2019)."], "against_photoemission": "This very pair wasn't compared. In the check's Al₂O₃ on GaN, the insulator's conduction edge over the channel's valence edge is 0.13 eV above the median of 3 series of measurements (whose values span 0.8 eV), and the barrier for holes is within 0.1 eV of the median of 2 series of measurements (whose values span 0.8 eV). This design may miss by another amount.", "quench_ps": 13.8, "partly_crystallised": false, "strongest_bragg_peak_of_the_cations": 0.321, "barriers_ev": {"electrons": 1.988, "holes": 1.434}, "r2scan_gap_at_one_k_point_ev": 1.978, "largest_force_left_ev_angstrom": 0.068, "structure_from_learned_potential": {"lattice_angstrom": [[9.567, 5.524, 0.0], [-9.567, 5.524, 0.0], [0.0, 0.0, 47.765]], "sites_fractional": [["Ga", 0.0032, 0.5018, 0.5888], ["Ga", 0.1625, 0.8257, 0.5843], ["Ga", 0.0039, 0.0089, 0.5878], ["Ga", 0.1709, 0.3383, 0.586], ["Ga", 0.3374, 0.6649, 0.5889], ["Ga", 0.3343, 0.1666, 0.5862], ["Ga", 0.5016, 0.4976, 0.589], ["Ga", 0.6684, 0.8325, 0.5878], ["Ga", 0.5031, 0.0001, 0.5877], ["Ga", 0.6697, 0.3301, 0.5867], ["Ga", 0.8338, 0.6669, 0.587], ["Ga", 0.8355, 0.168, 0.5856], ["N", 0.1722, 0.6633, 0.5732], ["N", 0.3344, 0.9976, 0.5743], ["N", 0.1689, 0.1693, 0.5731], ["N", 0.3394, 0.502, 0.5735], ["N", 0.5031, 0.8338, 0.5749], ["N", 0.5026, 0.3327, 0.5743], ["N", 0.6666, 0.6658, 0.5747], ["N", 0.8337, 0.9982, 0.5739], ["N", 0.6668, 0.1638, 0.5727], ["N", 0.834, 0.5009, 0.5739], ["N", 0.998, 0.8374, 0.5741], ["N", 0.0021, 0.3352, 0.5741], ["Ga", 0.1676, 0.665, 0.5329], ["Ga", 0.3341, 1.0, 0.5331], ["Ga", 0.1666, 0.1669, 0.5327], ["Ga", 0.3347, 0.5008, 0.5332], ["Ga", 0.5, 0.8331, 0.5336], ["Ga", 0.5006, 0.334, 0.5333], ["Ga", 0.6662, 0.6662, 0.5335], ["Ga", 0.8333, 0.9993, 0.5331], ["Ga", 0.6663, 0.1661, 0.5326], ["Ga", 0.8338, 0.5001, 0.5333], ["Ga", 0.999, 0.8342, 0.533], ["Ga", 0.0005, 0.3343, 0.5331], ["N", 0.0, 0.5, 0.5196], ["N", 0.1667, 0.8333, 0.5196], ["N", 0.0, 0.0, 0.5196], ["N", 0.1667, 0.3333, 0.5196], ["N", 0.3333, 0.6667, 0.5196], ["N", 0.3333, 0.1667, 0.5196], ["N", 0.5, 0.5, 0.5196], ["N", 0.6667, 0.8333, 0.5196], ["N", 0.5, 0.0, 0.5196], ["N", 0.6667, 0.3333, 0.5196], ["N", 0.8333, 0.6667, 0.5196], ["N", 0.8333, 0.1667, 0.5196], ["Ga", 0.0, 0.5, 0.4787], ["Ga", 0.1667, 0.8333, 0.4787], ["Ga", 0.0, 0.0, 0.4787], ["Ga", 0.1667, 0.3333, 0.4787], ["Ga", 0.3333, 0.6667, 0.4787], ["Ga", 0.3333, 0.1667, 0.4787], ["Ga", 0.5, 0.5, 0.4787], ["Ga", 0.6667, 0.8333, 0.4787], ["Ga", 0.5, 0.0, 0.4787], ["Ga", 0.6667, 0.3333, 0.4787], ["Ga", 0.8333, 0.6667, 0.4787], ["Ga", 0.8333, 0.1667, 0.4787], ["N", 0.1667, 0.6667, 0.4653], ["N", 0.3333, 1.0, 0.4653], ["N", 0.1667, 0.1667, 0.4653], ["N", 0.3333, 0.5, 0.4653], ["N", 0.5, 0.8333, 0.4653], ["N", 0.5, 0.3333, 0.4653], ["N", 0.6667, 0.6667, 0.4653], ["N", 0.8333, 1.0, 0.4653], ["N", 0.6667, 0.1667, 0.4653], ["N", 0.8333, 0.5, 0.4653], ["N", 0.0, 0.8333, 0.4653], ["N", 1.0, 0.3333, 0.4653], ["Ga", 0.1667, 0.6667, 0.4243], ["Ga", 0.3333, 1.0, 0.4243], ["Ga", 0.1667, 0.1667, 0.4243], ["Ga", 0.3333, 0.5, 0.4243], ["Ga", 0.5, 0.8333, 0.4243], ["Ga", 0.5, 0.3333, 0.4243], ["Ga", 0.6667, 0.6667, 0.4243], ["Ga", 0.8333, 1.0, 0.4243], ["Ga", 0.6667, 0.1667, 0.4243], ["Ga", 0.8333, 0.5, 0.4243], ["Ga", 0.0, 0.8333, 0.4243], ["Ga", 1.0, 0.3333, 0.4243], ["N", 0.0, 0.5, 0.4109], ["N", 0.1667, 0.8333, 0.4109], ["N", 0.0, 0.0, 0.4109], ["N", 0.1667, 0.3333, 0.4109], ["N", 0.3333, 0.6667, 0.4109], ["N", 0.3333, 0.1667, 0.4109], ["N", 0.5, 0.5, 0.4109], ["N", 0.6667, 0.8333, 0.4109], ["N", 0.5, 0.0, 0.4109], ["N", 0.6667, 0.3333, 0.4109], ["N", 0.8333, 0.6667, 0.4109], ["N", 0.8333, 0.1667, 0.4109], ["Ga", 0.0, 0.5, 0.3699], ["Ga", 0.1667, 0.8333, 0.3699], ["Ga", 0.0, 0.0, 0.3699], ["Ga", 0.1667, 0.3333, 0.3699], ["Ga", 0.3333, 0.6667, 0.3699], ["Ga", 0.3333, 0.1667, 0.3699], ["Ga", 0.5, 0.5, 0.3699], ["Ga", 0.6667, 0.8333, 0.3699], ["Ga", 0.5, 0.0, 0.3699], ["Ga", 0.6667, 0.3333, 0.3699], ["Ga", 0.8333, 0.6667, 0.3699], ["Ga", 0.8333, 0.1667, 0.3699], ["N", 0.1667, 0.6667, 0.3565], ["N", 0.3333, 1.0, 0.3565], ["N", 0.1667, 0.1667, 0.3565], ["N", 0.3333, 0.5, 0.3565], ["N", 0.5, 0.8333, 0.3565], ["N", 0.5, 0.3333, 0.3565], ["N", 0.6667, 0.6667, 0.3565], ["N", 0.8333, 1.0, 0.3565], ["N", 0.6667, 0.1667, 0.3565], ["N", 0.8333, 0.5, 0.3565], ["N", 0.0, 0.8333, 0.3565], ["N", 1.0, 0.3333, 0.3565], ["H", 0.3333, 1.0, 0.3352], ["H", 0.1667, 0.1667, 0.3352], ["H", 0.3333, 0.5, 0.3352], ["H", 0.5, 0.8333, 0.3352], ["H", 0.6667, 0.6667, 0.3352], ["H", 0.6667, 0.1667, 0.3352], ["H", 0.8333, 0.5, 0.3352], ["H", 0.0, 0.8333, 0.3352], ["H", 1.0, 0.3333, 0.3352], ["Ga", 0.0098, 0.5039, 0.9998], ["Ga", 0.1698, 0.8349, 0.9982], ["Ga", 0.0104, 0.0062, 1.0], ["Ga", 0.1713, 0.3334, 0.0004], ["Ga", 0.3407, 0.6729, 0.9993], ["Ga", 0.3412, 0.1726, 0.0016], ["Ga", 0.5125, 0.5044, 0.9993], ["Ga", 0.671, 0.8346, 0.0016], ["Ga", 0.5085, 0.0025, 0.0008], ["Ga", 0.6687, 0.3347, 0.9995], ["Ga", 0.8445, 0.6741, 0.0021], ["Ga", 0.8408, 0.1738, 0.0006], ["N", 0.1739, 0.6711, 0.0132], ["N", 0.3388, 0.0012, 0.0118], ["N", 0.1745, 0.1718, 0.015], ["N", 0.3417, 0.5044, 0.0109], ["N", 0.5046, 0.8352, 0.0143], ["N", 0.5083, 0.3395, 0.0145], ["N", 0.6734, 0.6699, 0.0146], ["N", 0.8389, 0.0043, 0.0123], ["N", 0.6724, 0.1707, 0.0139], ["N", 0.8396, 0.5009, 0.0119], ["N", 0.0106, 0.8403, 0.0145], ["N", 0.0073, 0.3378, 0.014], ["Ga", 0.1676, 0.6676, 0.0541], ["Ga", 0.3333, 0.9995, 0.0538], ["Ga", 0.1675, 0.1673, 0.0549], ["Ga", 0.3348, 0.5006, 0.0535], ["Ga", 0.5002, 0.8333, 0.0548], ["Ga", 0.5013, 0.3345, 0.0547], ["Ga", 0.667, 0.6665, 0.0548], ["Ga", 0.8345, 0.0008, 0.054], ["Ga", 0.6675, 0.1674, 0.0545], ["Ga", 0.8341, 0.4995, 0.0539], ["Ga", 0.0022, 0.8348, 0.0547], ["Ga", 0.0011, 0.3341, 0.0546], ["N", 0.0, 0.5, 0.0678], ["N", 0.1667, 0.8333, 0.0678], ["N", 0.0, 0.0, 0.0678], ["N", 0.1667, 0.3333, 0.0678], ["N", 0.3333, 0.6667, 0.0678], ["N", 0.3333, 0.1667, 0.0678], ["N", 0.5, 0.5, 0.0678], ["N", 0.6667, 0.8333, 0.0678], ["N", 0.5, 0.0, 0.0678], ["N", 0.6667, 0.3333, 0.0678], ["N", 0.8333, 0.6667, 0.0678], ["N", 0.8333, 0.1667, 0.0678], ["Ga", 0.0, 0.5, 0.1087], ["Ga", 0.1667, 0.8333, 0.1087], ["Ga", 0.0, 0.0, 0.1087], ["Ga", 0.1667, 0.3333, 0.1087], ["Ga", 0.3333, 0.6667, 0.1087], ["Ga", 0.3333, 0.1667, 0.1087], ["Ga", 0.5, 0.5, 0.1087], ["Ga", 0.6667, 0.8333, 0.1087], ["Ga", 0.5, 0.0, 0.1087], ["Ga", 0.6667, 0.3333, 0.1087], ["Ga", 0.8333, 0.6667, 0.1087], ["Ga", 0.8333, 0.1667, 0.1087], ["N", 0.1667, 0.6667, 0.1222], ["N", 0.3333, 1.0, 0.1222], ["N", 0.1667, 0.1667, 0.1222], ["N", 0.3333, 0.5, 0.1222], ["N", 0.5, 0.8333, 0.1222], ["N", 0.5, 0.3333, 0.1222], ["N", 0.6667, 0.6667, 0.1222], ["N", 0.8333, 1.0, 0.1222], ["N", 0.6667, 0.1667, 0.1222], ["N", 0.8333, 0.5, 0.1222], ["N", 0.0, 0.8333, 0.1222], ["N", 1.0, 0.3333, 0.1222], ["Ga", 0.1667, 0.6667, 0.1631], ["Ga", 0.3333, 1.0, 0.1631], ["Ga", 0.1667, 0.1667, 0.1631], ["Ga", 0.3333, 0.5, 0.1631], ["Ga", 0.5, 0.8333, 0.1631], ["Ga", 0.5, 0.3333, 0.1631], ["Ga", 0.6667, 0.6667, 0.1631], ["Ga", 0.8333, 1.0, 0.1631], ["Ga", 0.6667, 0.1667, 0.1631], ["Ga", 0.8333, 0.5, 0.1631], ["Ga", 0.0, 0.8333, 0.1631], ["Ga", 1.0, 0.3333, 0.1631], ["N", 0.0, 0.5, 0.1765], ["N", 0.1667, 0.8333, 0.1765], ["N", 0.0, 0.0, 0.1765], ["N", 0.1667, 0.3333, 0.1765], ["N", 0.3333, 0.6667, 0.1765], ["N", 0.3333, 0.1667, 0.1765], ["N", 0.5, 0.5, 0.1765], ["N", 0.6667, 0.8333, 0.1765], ["N", 0.5, 0.0, 0.1765], ["N", 0.6667, 0.3333, 0.1765], ["N", 0.8333, 0.6667, 0.1765], ["N", 0.8333, 0.1667, 0.1765], ["Ga", 0.0, 0.5, 0.2175], ["Ga", 0.1667, 0.8333, 0.2175], ["Ga", 0.0, 0.0, 0.2175], ["Ga", 0.1667, 0.3333, 0.2175], ["Ga", 0.3333, 0.6667, 0.2175], ["Ga", 0.3333, 0.1667, 0.2175], ["Ga", 0.5, 0.5, 0.2175], ["Ga", 0.6667, 0.8333, 0.2175], ["Ga", 0.5, 0.0, 0.2175], ["Ga", 0.6667, 0.3333, 0.2175], ["Ga", 0.8333, 0.6667, 0.2175], ["Ga", 0.8333, 0.1667, 0.2175], ["N", 0.1667, 0.6667, 0.2309], ["N", 0.3333, 1.0, 0.2309], ["N", 0.1667, 0.1667, 0.2309], ["N", 0.3333, 0.5, 0.2309], ["N", 0.5, 0.8333, 0.2309], ["N", 0.5, 0.3333, 0.2309], ["N", 0.6667, 0.6667, 0.2309], ["N", 0.8333, 1.0, 0.2309], ["N", 0.6667, 0.1667, 0.2309], ["N", 0.8333, 0.5, 0.2309], ["N", 0.0, 0.8333, 0.2309], ["N", 1.0, 0.3333, 0.2309], ["H", 0.3333, 1.0, 0.2523], ["H", 0.1667, 0.1667, 0.2523], ["H", 0.3333, 0.5, 0.2523], ["H", 0.5, 0.8333, 0.2523], ["H", 0.6667, 0.6667, 0.2523], ["H", 0.6667, 0.1667, 0.2523], ["H", 0.8333, 0.5, 0.2523], ["H", 0.0, 0.8333, 0.2523], ["H", 1.0, 0.3333, 0.2523], ["Al", 0.2809, 0.0445, 0.8974], ["O", 0.8308, 0.6659, 0.6273], ["O", 0.0243, 0.3489, 0.9107], ["O", 0.5593, 0.0026, 0.963], ["Al", 0.7491, 0.735, 0.649], ["Al", 0.702, 0.6874, 0.9495], ["Al", 0.7043, 0.61, 0.8378], ["O", 0.0573, 0.8081, 0.7973], ["O", 0.2438, 0.6069, 0.8101], ["Al", 0.5476, 0.8822, 0.7335], ["O", 0.065, 0.7821, 0.6705], ["O", 0.5596, 0.7799, 0.7074], ["O", 0.5924, 0.0534, 0.723], ["O", 0.641, 0.2168, 0.6751], ["O", 0.1656, 0.0637, 0.671], ["Y", 0.7327, 0.2776, 0.8309], ["O", 0.421, 0.1904, 0.7051], ["Al", 0.8201, 0.4377, 0.7575], ["Al", 0.8372, 0.0151, 0.6436], ["Al", 0.3258, 0.7637, 0.8306], ["O", 0.0579, 0.508, 0.9614], ["O", 0.4334, 0.4641, 0.7215], ["O", 0.7173, 0.0323, 0.6676], ["O", 0.8155, 0.4133, 0.8732], ["O", 0.0337, 0.8834, 0.7179], ["O", 0.3979, 0.8148, 0.7554], ["O", 0.5699, 0.5961, 0.8602], ["O", 0.0516, 0.031, 0.9632], ["O", 0.2058, 0.351, 0.6241], ["Al", 0.6762, 0.1706, 0.9482], ["O", 0.5601, 0.8601, 0.9104], ["O", 0.1761, 0.6593, 0.9088], ["O", 0.8706, 0.8917, 0.667], ["O", 0.3024, 0.3238, 0.6676], ["Y", 0.0528, 0.8502, 0.8454], ["O", 0.4005, 0.9343, 0.6799], ["O", 0.1319, 0.7972, 0.6217], ["O", 0.6156, 0.073, 0.8059], ["O", 0.15, 0.6156, 0.7227], ["O", 0.3524, 0.3533, 0.9248], ["Al", 0.9021, 0.7545, 0.778], ["O", 0.4061, 0.8423, 0.8634], ["O", 0.8978, 0.1605, 0.7524], ["O", 0.6503, 0.9121, 0.7643], ["O", 0.285, 0.3477, 0.8445], ["Al", 0.658, 0.9637, 0.8268], ["O", 0.657, 0.4374, 0.8263], ["O", 0.1346, 0.8757, 0.8882], ["O", 0.5893, 0.1572, 0.8642], ["O", 0.5776, 0.3551, 0.9087], ["Al", 0.4993, 0.9077, 0.7863], ["O", 0.1388, 0.3039, 0.9619], ["O", 0.649, 0.618, 0.676], ["O", 0.9087, 0.3949, 0.7827], ["Al", 0.669, 0.2836, 0.8912], ["O", 0.8397, 0.3987, 0.7235], ["O", 0.8376, 0.7548, 0.8536], ["O", 0.149, 0.7995, 0.9595], ["O", 0.6636, 0.294, 0.6244], ["O", 0.5712, 0.5155, 0.9609], ["Al", 0.0203, 0.9055, 0.6823], ["O", 0.5045, 0.9992, 0.6277], ["Y", 0.1836, 0.6566, 0.7684], ["Y", 0.9755, 0.6287, 0.7087], ["O", 0.3777, 0.5856, 0.6762], ["Y", 0.4277, 0.3956, 0.8828], ["Al", 0.5058, 0.0933, 0.6974], ["Al", 0.0146, 0.3404, 0.9459], ["O", 0.63, 0.2941, 0.9612], ["Al", 0.9814, 0.6486, 0.6424], ["O", 0.3027, 0.1457, 0.6244], ["O", 0.7839, 0.7638, 0.9178], ["O", 0.8595, 0.5346, 0.6702], ["Al", 0.2298, 0.9599, 0.7944], ["Y", 0.0252, 0.4585, 0.8756], ["O", 0.2465, 0.052, 0.7637], ["Al", 0.6189, 0.473, 0.7922], ["Y", 0.2783, 0.9585, 0.6468], ["O", 0.7416, 0.6567, 0.7981], ["O", 0.1547, 0.7083, 0.8519], ["O", 0.8237, 0.014, 0.8105], ["Y", 0.4154, 0.29, 0.7478], ["O", 0.5086, 0.8083, 0.8156], ["O", 0.0285, 0.2965, 0.6936], ["O", 0.9071, 0.6281, 0.7555], ["Al", 0.3534, 0.4916, 0.6431], ["Al", 0.9675, 0.1542, 0.8297], ["O", 0.3336, 0.1755, 0.8729], ["O", 0.446, 0.4203, 0.7851], ["Al", 0.1836, 0.6705, 0.9451], ["Al", 0.0965, 0.0164, 0.7431], ["Al", 0.8275, 0.0051, 0.7726], ["O", 0.07, 0.2472, 0.7998], ["O", 0.9956, 0.5172, 0.6257], ["Al", 0.5178, 0.6075, 0.6987], ["O", 0.2358, 0.048, 0.8242], ["Al", 0.0031, 0.3097, 0.7728], ["Al", 0.2533, 0.7994, 0.8846], ["O", 0.3519, 0.715, 0.9598], ["O", 0.6954, 0.8394, 0.6285], ["Y", 0.2782, 0.4371, 0.8045], ["O", 0.1789, 0.0757, 0.9201], ["O", 0.8465, 0.2214, 0.9622], ["O", 0.8102, 0.1428, 0.6236], ["O", 0.0418, 0.0736, 0.8496], ["Al", 0.186, 0.194, 0.6404], ["O", 0.3719, 0.656, 0.6266], ["O", 0.5087, 0.4963, 0.6281], ["O", 0.6442, 0.3787, 0.7659], ["Al", 0.21, 0.2038, 0.9451], ["Al", 0.2751, 0.2041, 0.6938], ["Y", 0.0161, 0.8644, 0.9335], ["O", 0.1702, 0.4436, 0.7608], ["Al", 0.5489, 0.9934, 0.8851], ["Al", 0.2242, 0.168, 0.8458], ["O", 0.3847, 0.969, 0.9036], ["Al", 0.6699, 0.1478, 0.6421], ["O", 0.1906, 0.1864, 0.7263], ["O", 0.3566, 0.2168, 0.9646], ["Y", 0.6897, 0.8011, 0.8819], ["Y", 0.6481, 0.4178, 0.658], ["Y", 0.8221, 0.2066, 0.7066], ["O", 0.672, 0.1547, 0.9126], ["Y", 0.2054, 0.4522, 0.7122], ["Al", 0.502, 0.3468, 0.9429], ["O", 0.688, 0.9783, 0.8625], ["O", 0.8551, 0.7133, 0.9652], ["O", 0.9303, 0.2804, 0.8433], ["O", 0.9348, 0.9263, 0.7652], ["O", 0.0093, 0.0678, 0.6262], ["O", 0.3268, 0.8763, 0.8009], ["Al", 0.5213, 0.8426, 0.9456], ["O", 0.6354, 0.794, 0.9632], ["Y", 0.5003, 0.8236, 0.6605]]}, "structure_after_r2scan": {"lattice_angstrom": [[9.567, 5.524, 0.0], [-9.567, 5.524, 0.0], [0.0, 0.0, 47.765]], "sites_fractional": [["Ga", 0.9987, 0.4997, 0.5894], ["Ga", 0.1579, 0.8231, 0.5848], ["Ga", 0.9988, 0.0063, 0.5878], ["Ga", 0.1664, 0.3356, 0.5859], ["Ga", 0.3338, 0.6623, 0.5889], ["Ga", 0.3294, 0.1634, 0.5864], ["Ga", 0.497, 0.4947, 0.5889], ["Ga", 0.6641, 0.8299, 0.5876], ["Ga", 0.4978, 0.9969, 0.5879], ["Ga", 0.6656, 0.3275, 0.5871], ["Ga", 0.8295, 0.6651, 0.587], ["Ga", 0.8304, 0.1652, 0.5861], ["N", 0.1681, 0.6609, 0.5736], ["N", 0.3298, 0.9948, 0.5744], ["N", 0.1645, 0.1669, 0.5731], ["N", 0.3352, 0.4992, 0.5734], ["N", 0.4993, 0.8315, 0.5749], ["N", 0.4983, 0.3298, 0.5745], ["N", 0.6622, 0.6633, 0.5746], ["N", 0.8296, 0.9963, 0.5739], ["N", 0.6623, 0.1615, 0.573], ["N", 0.83, 0.4988, 0.5742], ["N", 0.9942, 0.8356, 0.5741], ["N", 0.9974, 0.3328, 0.5744], ["Ga", 0.1672, 0.6648, 0.5332], ["Ga", 0.3335, 0.9995, 0.5332], ["Ga", 0.1662, 0.1667, 0.5327], ["Ga", 0.3342, 0.5005, 0.5332], ["Ga", 0.4996, 0.8329, 0.5336], ["Ga", 0.5001, 0.3335, 0.5335], ["Ga", 0.6657, 0.6659, 0.5335], ["Ga", 0.8329, 0.9993, 0.5331], ["Ga", 0.6658, 0.1659, 0.5328], ["Ga", 0.8332, 0.4998, 0.5335], ["Ga", 0.9986, 0.8341, 0.5331], ["Ga", 0.9998, 0.334, 0.5334], ["N", 0.0, 0.5, 0.5196], ["N", 0.1667, 0.8333, 0.5196], ["N", 0.0, 0.0, 0.5196], ["N", 0.1667, 0.3333, 0.5196], ["N", 0.3333, 0.6667, 0.5196], ["N", 0.3333, 0.1667, 0.5196], ["N", 0.5, 0.5, 0.5196], ["N", 0.6667, 0.8333, 0.5196], ["N", 0.5, 0.0, 0.5196], ["N", 0.6667, 0.3333, 0.5196], ["N", 0.8333, 0.6667, 0.5196], ["N", 0.8333, 0.1667, 0.5196], ["Ga", 0.0, 0.5, 0.4787], ["Ga", 0.1667, 0.8333, 0.4787], ["Ga", 0.0, 0.0, 0.4787], ["Ga", 0.1667, 0.3333, 0.4787], ["Ga", 0.3333, 0.6667, 0.4787], ["Ga", 0.3333, 0.1667, 0.4787], ["Ga", 0.5, 0.5, 0.4787], ["Ga", 0.6667, 0.8333, 0.4787], ["Ga", 0.5, 0.0, 0.4787], ["Ga", 0.6667, 0.3333, 0.4787], ["Ga", 0.8333, 0.6667, 0.4787], ["Ga", 0.8333, 0.1667, 0.4787], ["N", 0.1667, 0.6667, 0.4653], ["N", 0.3333, 1.0, 0.4653], ["N", 0.1667, 0.1667, 0.4653], ["N", 0.3333, 0.5, 0.4653], ["N", 0.5, 0.8333, 0.4653], ["N", 0.5, 0.3333, 0.4653], ["N", 0.6667, 0.6667, 0.4653], ["N", 0.8333, 1.0, 0.4653], ["N", 0.6667, 0.1667, 0.4653], ["N", 0.8333, 0.5, 0.4653], ["N", 0.0, 0.8333, 0.4653], ["N", 1.0, 0.3333, 0.4653], ["Ga", 0.1667, 0.6667, 0.4243], ["Ga", 0.3333, 1.0, 0.4243], ["Ga", 0.1667, 0.1667, 0.4243], ["Ga", 0.3333, 0.5, 0.4243], ["Ga", 0.5, 0.8333, 0.4243], ["Ga", 0.5, 0.3333, 0.4243], ["Ga", 0.6667, 0.6667, 0.4243], ["Ga", 0.8333, 1.0, 0.4243], ["Ga", 0.6667, 0.1667, 0.4243], ["Ga", 0.8333, 0.5, 0.4243], ["Ga", 0.0, 0.8333, 0.4243], ["Ga", 1.0, 0.3333, 0.4243], ["N", 0.0, 0.5, 0.4109], ["N", 0.1667, 0.8333, 0.4109], ["N", 0.0, 0.0, 0.4109], ["N", 0.1667, 0.3333, 0.4109], ["N", 0.3333, 0.6667, 0.4109], ["N", 0.3333, 0.1667, 0.4109], ["N", 0.5, 0.5, 0.4109], ["N", 0.6667, 0.8333, 0.4109], ["N", 0.5, 0.0, 0.4109], ["N", 0.6667, 0.3333, 0.4109], ["N", 0.8333, 0.6667, 0.4109], ["N", 0.8333, 0.1667, 0.4109], ["Ga", 0.0, 0.5, 0.3699], ["Ga", 0.1667, 0.8333, 0.3699], ["Ga", 0.0, 0.0, 0.3699], ["Ga", 0.1667, 0.3333, 0.3699], ["Ga", 0.3333, 0.6667, 0.3699], ["Ga", 0.3333, 0.1667, 0.3699], ["Ga", 0.5, 0.5, 0.3699], ["Ga", 0.6667, 0.8333, 0.3699], ["Ga", 0.5, 0.0, 0.3699], ["Ga", 0.6667, 0.3333, 0.3699], ["Ga", 0.8333, 0.6667, 0.3699], ["Ga", 0.8333, 0.1667, 0.3699], ["N", 0.1667, 0.6667, 0.3565], ["N", 0.3333, 1.0, 0.3565], ["N", 0.1667, 0.1667, 0.3565], ["N", 0.3333, 0.5, 0.3565], ["N", 0.5, 0.8333, 0.3565], ["N", 0.5, 0.3333, 0.3565], ["N", 0.6667, 0.6667, 0.3565], ["N", 0.8333, 1.0, 0.3565], ["N", 0.6667, 0.1667, 0.3565], ["N", 0.8333, 0.5, 0.3565], ["N", 0.0, 0.8333, 0.3565], ["N", 1.0, 0.3333, 0.3565], ["H", 0.3333, 1.0, 0.3352], ["H", 0.1667, 0.1667, 0.3352], ["H", 0.3333, 0.5, 0.3352], ["H", 0.5, 0.8333, 0.3352], ["H", 0.6667, 0.6667, 0.3352], ["H", 0.6667, 0.1667, 0.3352], ["H", 0.8333, 0.5, 0.3352], ["H", 0.0, 0.8333, 0.3352], ["H", 1.0, 0.3333, 0.3352], ["Ga", 0.006, 0.5027, 0.0], ["Ga", 0.1656, 0.8334, 0.9982], ["Ga", 0.0062, 0.0049, 1.0], ["Ga", 0.1664, 0.3319, 0.0001], ["Ga", 0.3367, 0.6718, 0.9993], ["Ga", 0.3372, 0.1717, 0.0015], ["Ga", 0.5084, 0.503, 0.9993], ["Ga", 0.6669, 0.8332, 0.0015], ["Ga", 0.5048, 0.0015, 0.0009], ["Ga", 0.6646, 0.3335, 0.9992], ["Ga", 0.8404, 0.6729, 0.0019], ["Ga", 0.8364, 0.1727, 0.0004], ["N", 0.1705, 0.67, 0.0133], ["N", 0.3353, 0.0004, 0.0118], ["N", 0.1708, 0.171, 0.0148], ["N", 0.3377, 0.503, 0.0108], ["N", 0.501, 0.8342, 0.0142], ["N", 0.5047, 0.3383, 0.0144], ["N", 0.6696, 0.6686, 0.0145], ["N", 0.8349, 0.0033, 0.0123], ["N", 0.6688, 0.1698, 0.0139], ["N", 0.8361, 0.5, 0.0119], ["N", 0.0069, 0.839, 0.0144], ["N", 0.0032, 0.3363, 0.0141], ["Ga", 0.1672, 0.6675, 0.0541], ["Ga", 0.3329, 0.9994, 0.0537], ["Ga", 0.167, 0.1673, 0.0548], ["Ga", 0.3341, 0.5004, 0.0534], ["Ga", 0.4997, 0.8332, 0.0547], ["Ga", 0.501, 0.3344, 0.0546], ["Ga", 0.6666, 0.6664, 0.0548], ["Ga", 0.8339, 0.0007, 0.0539], ["Ga", 0.667, 0.1674, 0.0545], ["Ga", 0.8334, 0.4994, 0.0538], ["Ga", 0.0017, 0.8346, 0.0546], ["Ga", 0.0006, 0.3338, 0.0546], ["N", 0.0, 0.5, 0.0678], ["N", 0.1667, 0.8333, 0.0678], ["N", 0.0, 0.0, 0.0678], ["N", 0.1667, 0.3333, 0.0678], ["N", 0.3333, 0.6667, 0.0678], ["N", 0.3333, 0.1667, 0.0678], ["N", 0.5, 0.5, 0.0678], ["N", 0.6667, 0.8333, 0.0678], ["N", 0.5, 0.0, 0.0678], ["N", 0.6667, 0.3333, 0.0678], ["N", 0.8333, 0.6667, 0.0678], ["N", 0.8333, 0.1667, 0.0678], ["Ga", 0.0, 0.5, 0.1087], ["Ga", 0.1667, 0.8333, 0.1087], ["Ga", 0.0, 0.0, 0.1087], ["Ga", 0.1667, 0.3333, 0.1087], ["Ga", 0.3333, 0.6667, 0.1087], ["Ga", 0.3333, 0.1667, 0.1087], ["Ga", 0.5, 0.5, 0.1087], ["Ga", 0.6667, 0.8333, 0.1087], ["Ga", 0.5, 0.0, 0.1087], ["Ga", 0.6667, 0.3333, 0.1087], ["Ga", 0.8333, 0.6667, 0.1087], ["Ga", 0.8333, 0.1667, 0.1087], ["N", 0.1667, 0.6667, 0.1222], ["N", 0.3333, 1.0, 0.1222], ["N", 0.1667, 0.1667, 0.1222], ["N", 0.3333, 0.5, 0.1222], ["N", 0.5, 0.8333, 0.1222], ["N", 0.5, 0.3333, 0.1222], ["N", 0.6667, 0.6667, 0.1222], ["N", 0.8333, 1.0, 0.1222], ["N", 0.6667, 0.1667, 0.1222], ["N", 0.8333, 0.5, 0.1222], ["N", 0.0, 0.8333, 0.1222], ["N", 1.0, 0.3333, 0.1222], ["Ga", 0.1667, 0.6667, 0.1631], ["Ga", 0.3333, 1.0, 0.1631], ["Ga", 0.1667, 0.1667, 0.1631], ["Ga", 0.3333, 0.5, 0.1631], ["Ga", 0.5, 0.8333, 0.1631], ["Ga", 0.5, 0.3333, 0.1631], ["Ga", 0.6667, 0.6667, 0.1631], ["Ga", 0.8333, 1.0, 0.1631], ["Ga", 0.6667, 0.1667, 0.1631], ["Ga", 0.8333, 0.5, 0.1631], ["Ga", 0.0, 0.8333, 0.1631], ["Ga", 1.0, 0.3333, 0.1631], ["N", 0.0, 0.5, 0.1765], ["N", 0.1667, 0.8333, 0.1765], ["N", 0.0, 0.0, 0.1765], ["N", 0.1667, 0.3333, 0.1765], ["N", 0.3333, 0.6667, 0.1765], ["N", 0.3333, 0.1667, 0.1765], ["N", 0.5, 0.5, 0.1765], ["N", 0.6667, 0.8333, 0.1765], ["N", 0.5, 0.0, 0.1765], ["N", 0.6667, 0.3333, 0.1765], ["N", 0.8333, 0.6667, 0.1765], ["N", 0.8333, 0.1667, 0.1765], ["Ga", 0.0, 0.5, 0.2175], ["Ga", 0.1667, 0.8333, 0.2175], ["Ga", 0.0, 0.0, 0.2175], ["Ga", 0.1667, 0.3333, 0.2175], ["Ga", 0.3333, 0.6667, 0.2175], ["Ga", 0.3333, 0.1667, 0.2175], ["Ga", 0.5, 0.5, 0.2175], ["Ga", 0.6667, 0.8333, 0.2175], ["Ga", 0.5, 0.0, 0.2175], ["Ga", 0.6667, 0.3333, 0.2175], ["Ga", 0.8333, 0.6667, 0.2175], ["Ga", 0.8333, 0.1667, 0.2175], ["N", 0.1667, 0.6667, 0.2309], ["N", 0.3333, 1.0, 0.2309], ["N", 0.1667, 0.1667, 0.2309], ["N", 0.3333, 0.5, 0.2309], ["N", 0.5, 0.8333, 0.2309], ["N", 0.5, 0.3333, 0.2309], ["N", 0.6667, 0.6667, 0.2309], ["N", 0.8333, 1.0, 0.2309], ["N", 0.6667, 0.1667, 0.2309], ["N", 0.8333, 0.5, 0.2309], ["N", 0.0, 0.8333, 0.2309], ["N", 1.0, 0.3333, 0.2309], ["H", 0.3333, 1.0, 0.2523], ["H", 0.1667, 0.1667, 0.2523], ["H", 0.3333, 0.5, 0.2523], ["H", 0.5, 0.8333, 0.2523], ["H", 0.6667, 0.6667, 0.2523], ["H", 0.6667, 0.1667, 0.2523], ["H", 0.8333, 0.5, 0.2523], ["H", 0.0, 0.8333, 0.2523], ["H", 1.0, 0.3333, 0.2523], ["Al", 0.2673, 0.041, 0.8971], ["O", 0.8214, 0.6641, 0.627], ["O", 0.0055, 0.3455, 0.9104], ["O", 0.551, 0.0009, 0.9629], ["Al", 0.7348, 0.7268, 0.6491], ["Al", 0.6924, 0.6842, 0.9493], ["Al", 0.6826, 0.6009, 0.8379], ["O", 0.0353, 0.7967, 0.7975], ["O", 0.2164, 0.5973, 0.8106], ["Al", 0.5253, 0.8702, 0.734], ["O", 0.0479, 0.7727, 0.6709], ["O", 0.5382, 0.7681, 0.7078], ["O", 0.5733, 0.0421, 0.7235], ["O", 0.6192, 0.2045, 0.6753], ["O", 0.1495, 0.0554, 0.6712], ["Y", 0.7099, 0.2684, 0.8299], ["O", 0.4006, 0.1779, 0.7063], ["Al", 0.7941, 0.425, 0.7582], ["Al", 0.8238, 0.0075, 0.6437], ["Al", 0.3038, 0.7547, 0.8308], ["O", 0.0497, 0.5058, 0.9616], ["O", 0.4105, 0.4514, 0.7216], ["O", 0.7029, 0.0247, 0.6678], ["O", 0.7954, 0.4082, 0.8725], ["O", 0.0132, 0.8735, 0.7183], ["O", 0.3746, 0.8044, 0.7555], ["O", 0.5511, 0.5906, 0.8607], ["O", 0.0422, 0.0282, 0.9631], ["O", 0.1962, 0.3442, 0.6241], ["Al", 0.6669, 0.1689, 0.9479], ["O", 0.5462, 0.855, 0.9104], ["O", 0.1624, 0.6551, 0.9092], ["O", 0.8554, 0.8837, 0.6672], ["O", 0.2942, 0.3146, 0.6673], ["Y", 0.0327, 0.8407, 0.8458], ["O", 0.3835, 0.9234, 0.6803], ["O", 0.1212, 0.7908, 0.622], ["O", 0.593, 0.0616, 0.806], ["O", 0.1272, 0.6068, 0.7232], ["O", 0.3395, 0.351, 0.925], ["Al", 0.8793, 0.743, 0.7785], ["O", 0.3863, 0.834, 0.8634], ["O", 0.8751, 0.1479, 0.7529], ["O", 0.6269, 0.8991, 0.7647], ["O", 0.2583, 0.3401, 0.8453], ["Al", 0.634, 0.9518, 0.8269], ["O", 0.6295, 0.4271, 0.8267], ["O", 0.1189, 0.8716, 0.8884], ["O", 0.5702, 0.1487, 0.8641], ["O", 0.5599, 0.3469, 0.9083], ["Al", 0.4758, 0.8971, 0.7864], ["O", 0.128, 0.3011, 0.9618], ["O", 0.6287, 0.6105, 0.6758], ["O", 0.8747, 0.3753, 0.784], ["Al", 0.6514, 0.2764, 0.8907], ["O", 0.8186, 0.3873, 0.7243], ["O", 0.8182, 0.7439, 0.8537], ["O", 0.14, 0.7972, 0.9597], ["O", 0.6511, 0.2872, 0.6248], ["O", 0.561, 0.5128, 0.9606], ["Al", 0.0046, 0.8971, 0.6827], ["O", 0.4916, 0.9911, 0.6278], ["Y", 0.1596, 0.6489, 0.7688], ["Y", 0.9518, 0.6178, 0.7091], ["O", 0.3572, 0.5736, 0.6763], ["Y", 0.4085, 0.3896, 0.8824], ["Al", 0.4859, 0.0821, 0.6982], ["Al", 0.0042, 0.3389, 0.9457], ["O", 0.6218, 0.2929, 0.961], ["Al", 0.9649, 0.6403, 0.6429], ["O", 0.2897, 0.1363, 0.6243], ["O", 0.7728, 0.7604, 0.9177], ["O", 0.8371, 0.5263, 0.6702], ["Al", 0.2065, 0.9512, 0.7948], ["Y", 0.0038, 0.4503, 0.8746], ["O", 0.2224, 0.0424, 0.764], ["Al", 0.5922, 0.4633, 0.7925], ["Y", 0.2636, 0.9506, 0.6475], ["O", 0.7185, 0.6464, 0.7984], ["O", 0.1341, 0.7004, 0.8525], ["O", 0.8, 0.001, 0.8109], ["Y", 0.3905, 0.2789, 0.7486], ["O", 0.4841, 0.7969, 0.8156], ["O", 0.0086, 0.288, 0.6941], ["O", 0.8847, 0.6159, 0.7561], ["Al", 0.3421, 0.4838, 0.6433], ["Al", 0.9412, 0.1419, 0.8305], ["O", 0.3144, 0.1694, 0.8723], ["O", 0.4188, 0.4095, 0.7856], ["Al", 0.1747, 0.6686, 0.9453], ["Al", 0.0733, 0.0069, 0.7434], ["Al", 0.8039, 0.9922, 0.7732], ["O", 0.0442, 0.236, 0.8006], ["O", 0.9851, 0.5116, 0.6263], ["Al", 0.4966, 0.596, 0.699], ["O", 0.21, 0.0404, 0.8241], ["Al", 0.9752, 0.2969, 0.7738], ["Al", 0.2355, 0.7933, 0.8848], ["O", 0.3434, 0.7129, 0.96], ["O", 0.6851, 0.8334, 0.6282], ["Y", 0.2514, 0.4278, 0.805], ["O", 0.1673, 0.0729, 0.9201], ["O", 0.8371, 0.219, 0.9621], ["O", 0.7965, 0.1347, 0.6237], ["O", 0.0173, 0.0642, 0.8506], ["Al", 0.1745, 0.1864, 0.6405], ["O", 0.3639, 0.6496, 0.6266], ["O", 0.498, 0.4885, 0.6279], ["O", 0.6184, 0.3696, 0.7662], ["Al", 0.199, 0.2003, 0.945], ["Al", 0.258, 0.1956, 0.6942], ["Y", 0.0051, 0.8612, 0.9333], ["O", 0.1409, 0.4328, 0.7616], ["Al", 0.5315, 0.9861, 0.885], ["Al", 0.1993, 0.1601, 0.8462], ["O", 0.3691, 0.9639, 0.9035], ["Al", 0.6558, 0.1389, 0.6427], ["O", 0.168, 0.176, 0.7262], ["O", 0.3469, 0.2148, 0.9645], ["Y", 0.6758, 0.7956, 0.882], ["Y", 0.6249, 0.4047, 0.6584], ["Y", 0.8025, 0.1957, 0.7074], ["O", 0.6584, 0.1506, 0.9123], ["Y", 0.183, 0.4444, 0.7132], ["Al", 0.49, 0.3441, 0.9425], ["O", 0.6683, 0.9693, 0.8624], ["O", 0.8453, 0.7092, 0.9649], ["O", 0.9036, 0.2683, 0.8436], ["O", 0.9111, 0.9137, 0.7654], ["O", 0.9976, 0.0619, 0.6264], ["O", 0.3045, 0.8684, 0.8012], ["Al", 0.5124, 0.8403, 0.9458], ["O", 0.6273, 0.792, 0.9632], ["Y", 0.4845, 0.8143, 0.661]]}, "definitions": "The barrier for holes is the channel's valence edge less the insulator's, and that for electrons is the insulator's conduction edge less the channel's. By our own rule, the glass's valence edge passes over one filled level for every 20 anions, which in oxides usually puts it 0.2 to 0.7 eV under the highest, and with nitrogen can put it further. Its conduction edge passes over up to as many empty levels that are spread over fewer than ten atoms.", "run_times": ["r²SCAN and HSE06 on the channel's crystal (4 atoms): 11 s on 16 vCPUs (Intel Xeon).", "melt, quench and vibrations of the glass with PET-MAD, 6 runs (115 atoms): 1,015 to 2,264 s each on 4 vCPUs (AMD EPYC, Intel Xeon).", "r²SCAN relaxation of the glass in the DFT code, 6 runs (115 atoms): 102 to 998 s each on 16 vCPUs (AMD EPYC, Intel Xeon).", "levels of the glass in the DFT code, once with HSE06 and twice with dielectric-dependent PBE0, 6 runs (115 atoms): 194 to 282 s each on 16 vCPUs (AMD EPYC, Intel Xeon).", "melt and quench of the insulator on the channel with PET-MAD, 10 runs (302 atoms): 1,193 to 2,043 s each on 16 vCPUs (AMD EPYC).", "r²SCAN relaxation of the stack in the DFT code, 10 runs (392 atoms): 319 to 809 s each on 16 vCPUs (AMD EPYC, Intel Xeon)."]}